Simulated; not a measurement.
{"formula": "Rh5Ir4", "space_group": "I4/mmm", "property": "Bader charges", "method": {"name": "r²SCAN, with Bader's analysis of the density", "program": "our DFT code", "known_error": "In our tests on over 100 crystals, our DFT code's and VASP's mean charges of an element differed by 0.01 e in the median, and by about 0.3 e at most, in perchlorates, where our DFT code's match a calculation with all the electrons."}, "notes": ["A Bader charge is not an oxidation state: in a salt it's usually smaller, and in an alloy it also counts how the atoms share the space.", "Our own script averages the atoms' charges, and gives any maximum of the density on a bond between two like atoms of a non-metal or metalloid to those atoms.", "Electrons between the atoms, as in an electride, count as an atom's unless the density has a maximum there.", "The values leave out spin–orbit coupling."], "values": {"mean_charges_e": {"Rh": 0.06, "Ir": -0.07}, "mean_basin_volumes_Å3": {"Rh": 13.3, "Ir": 14.7}}, "structure": {"cell": {"a": 8.104, "c": 3.819}, "sites": [["Rh", "2a", 0, 0, 0], ["Rh", "8h", 0.3326, 0.3326, 0], ["Ir", "8i", 0.3357, 0, 0]], "relaxed_in": "r²SCAN", "starting_structure": "a calculated one from the Alexandria database"}, "ground_state": {"method": "r²SCAN", "program": "our DFT code", "energy_above_hull_meV_per_atom": 5, "magnetic_order": "none"}, "run_times": {"this_property": ["Our DFT code, r²SCAN single point with Bader charges (9 atoms, 648 k-points): 26 s on 4 vCPUs (AMD EPYC)."]}}